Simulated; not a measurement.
{"formula": "YAgF4", "space_group": "P4/mmm", "property": "orbital make-up of the electronic states", "method": {"name": "r²SCAN, with Löwdin's projections of the states", "program": "our DFT code", "known_error": "In our tests on 61 crystals, our DFT code and VASP agreed within 0.05 eV on a centre and 1 point on a share nine times in ten, but another choice of orbitals often changes a share by 10 to 60% of itself, and typically moves a centre by 0.1 eV, or by 0.3 for an early metal's d and 0.7 for a metal's p."}, "notes": ["Our DFT code projects the states on free atoms' orbitals, made orthogonal by Löwdin's method, and our own script averages over energy, so counts and shares are approximate.", "A shell's centre is the mean energy of the middle 80% of its filled states, over all its element's atoms, and its marks are the means around their 10% and 90% points. Its count includes its share of the bonds, so a formally empty shell has one too.", "What a shell has below the lowest energy that is counted, as in the 2s bands of N, O and F, is left out, so its count can be short.", "Energies are from the valence-band top, and states are counted down to −12 eV. A shell may have gaps between its marks, so its centre is a mean and needn't be a level. Weight in a distant band can pull a mark far out, and the centre too.", "The shares of the highest filled and the lowest empty state are means over any states that are degenerate with them. Those within 0.3 eV can differ, since a flatter band nearby can outweigh that state.", "The d shell of Y is wide enough to take in part of the neighbours' states, so its weight in the filled states can be too high.", "The remaining notes are on the crystal's structure and ground state.", "r²SCAN puts Cu's and Ag's filled d levels too high, so such a compound's gap is typically 1 to 2 eV too narrow, and can close."], "caution": "Some of these results are doubtful; see the notes after them.", "structure": {"cell": {"a": 3.817, "c": 5.851}, "sites": [["Ag", "1a", 0, 0, 0], ["Y", "1d", 0.5, 0.5, 0.5], ["F", "4i", 0, 0.5, 0.2852]], "relaxed_in": "r²SCAN", "starting_structure": "a calculated one, made by putting other elements into a structure from the Materials Project or the Crystallography Open Database and relaxing it with the learned potential PET-OMat"}, "values": {"filled_shells": {"Ag 4d": {"electrons_per_atom": 10.0, "centre_eV": -0.46, "lower_mark_eV": -2.0, "upper_mark_eV": -0.1}, "Y 4d": {"electrons_per_atom": 0.9, "centre_eV": -4.73, "lower_mark_eV": -5.3, "upper_mark_eV": -3.2}, "F 2p": {"electrons_per_atom": 5.6, "centre_eV": -3.93, "lower_mark_eV": -5.0, "upper_mark_eV": -2.7}}, "shares_within_0.3_eV_of_the_valence_band_top_percent": {"Ag 4d": 86, "F 2p": 13, "the rest": 1}, "shares_within_0.3_eV_of_the_conduction_band_bottom_percent": {"F 2p": 4, "the rest": 96}, "shares_of_the_highest_filled_state_percent": {"Ag 4d": 82, "F 2p": 17}, "shares_of_the_lowest_empty_state_percent": {"F 2p": 2, "the rest": 97}}, "ground_state": {"method": "r²SCAN", "program": "our DFT code", "energy_above_hull_meV_per_atom": 43, "magnetic_order": "none"}, "notes_on_the_results": {"notes": ["The rest of the states lies in shells that aren't named, such as most elements' outer s, or in no orbital, as between the atoms. At the conduction-band bottom it is so large that the named shells are a poor description. Most metals' empty p shells aren't projected on, so their neighbours' counts and shares take in part of that weight.", "The remaining notes are on the crystal's structure and ground state.", "The crystal lies 43 meV per atom above another structure of this formula, one built by analogy with a form of KGdF₄, in space group Pnma."]}, "run_times": {"this_property": ["Our DFT code, r²SCAN single point with density of states (6 atoms, 245 k-points, 2,250-point k-mesh for the density of states): 13 s on 4 vCPUs (AMD EPYC)."]}}